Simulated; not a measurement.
{"formula": "Ca2CuAuN", "space_group": "P2_1/m", "property": "Mössbauer parameters", "of": {"nucleus": "197Au"}, "method": {"name": "r²SCAN", "program": "dft", "known_error": "Those of linear gold(I) were 11 to 38% too small, and those of square-planar gold(III) up to 1.9 mm/s off, most of all where the measured one is near zero."}, "notes": ["Spin–orbit coupling is left out, which can move the gradients at and beside Au. In our tests it moved some heavy elements' by next to nothing, and Bi's in Bi₂Se₃ by over half.", "The line was fitted to shifts from −1.47 to +2.45 mm/s, so one outside that range may be further off."], "structure": {"cell": {"a": 6.781, "b": 3.745, "c": 8.115, "beta": 108.14}, "sites": [["Ca", "2e", 0.1829, 0.25, 0.3695], ["Ca", "2e", 0.1903, 0.25, 0.9669], ["Cu", "2e", 0.5419, 0.25, 0.7556], ["Au", "2e", 0.7126, 0.25, 0.3083], ["N", "2e", 0.8291, 0.25, 0.832]], "relaxed_in": "r²SCAN", "starting_structure": "a calculated one from the Alexandria database"}, "values": {"sites": {"Au": {"isomer_shift_mm_per_s": null, "quadrupole_splitting_mm_per_s": -3.47, "Vzz_1e21_V_per_m2": -31.7, "asymmetry": 0.45, "Vzz_axis": "along b"}}}, "ground_state": {"method": "r²SCAN", "program": "dft", "energy_above_hull_meV_per_atom": 86, "magnetic_order": "none"}, "notes_on_the_results": {"notes": ["The parameters are for atoms at rest. Velocities are for the γ ray of 77.3 keV. The splitting has the sign of eQVzz, for the ground level's tabulated quadrupole moment Q of +547 mb (Stone, IAEA, INDC(NDS)-0833, 2021).", "At Au the isomer shift comes out as +6.89 mm/s.", "By Löwdin's projections in the DFT code, Au's d orbitals hold 9.74 electrons, and dxy + dx²−y² − (dxz + dyz)/2 − dz² is +0.02, with z along the axis of Vzz. These counts move charge from anions to cations, so they compare only between sites with like neighbours, and to about 0.03 electron. A positive imbalance makes Vzz more positive, but uneven p orbitals, which aren't counted, often outweigh it.", "The isomer shift is against a source in Pt, from the density at the nucleus by a straight line that is fitted to the measured shifts of 12 sites. It misses those by nearly a fifth of their range, so the shift isn't given as a value."]}, "run_times": {"this_property": ["r²SCAN single point with electric field gradients (10 atoms, 2,080 k-points): 49 s on 16 vCPUs (Intel Xeon).", "r²SCAN single point with electric field gradients on a coarser k-mesh as a check (10 atoms, 960 k-points): 3.1 min on 4 vCPUs (Intel Xeon).", "r²SCAN single point (10 atoms, 432 k-points): 31 s on 16 vCPUs (Intel Xeon).", "Together these used 34 vCPU-minutes."]}}